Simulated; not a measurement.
{"title": "HF breaking the Ge–Si back bond of (*Si)₂(*SiH)GeF, on Si₀.₅Ge₀.₅(100)-(2×1), with one H on each dimer atom, at site 3", "sort": "cleavage of a back bond", "process": "chemical etching, by neutral molecules or atoms in a vacuum, with no ions, light or solvent", "equation": "(*Si)₂(*SiH)GeF + HF(g) → (*Si)(*SiH)GeF₂ + *SiH", "notation": "A star marks an atom that is bound to the rest of the solid, a dot a dangling bond, and (g) one molecule or atom in the gas.", "surface": "Si₀.₅Ge₀.₅(100)-(2×1), with one H on each dimer atom. On the reacting Ge atom, F took the place of H.", "molecules": ["HF, hydrogen fluoride"], "series": [{"series": "A molecule breaks one of a surface atom's bonds (the etchant: HF; the surface: Si₀.₅Ge₀.₅(100)-(2×1), with one H on each dimer atom; the site: 3; the bond: to *Si (a back bond); the atom's end groups: F; the atom's bonds to the solid: 3)", "what_changes": "the proton's relay", "here": "none"}, {"series": "A molecule breaks one of a surface atom's bonds (the etchant: HF; the proton's relay: none; the surface: Si₀.₅Ge₀.₅(100)-(2×1), with one H on each dimer atom; the site: 3; the atom's end groups: F; the atom's bonds to the solid: 3; the kind of bond: one to the solid)", "what_changes": "the bond", "here": "to *Si (a back bond)"}, {"series": "A molecule breaks one of a surface atom's bonds (the etchant: HF; the proton's relay: none; the surface: Si₀.₅Ge₀.₅(100)-(2×1), with one H on each dimer atom; the site: 3; the bond: to *Si (a back bond); the atom's bonds to the solid: 3)", "what_changes": "the atom's end groups", "here": "F"}, {"series": "A molecule breaks one of a surface atom's bonds (the etchant: HF; the proton's relay: none; the atom's end groups: F; the atom's bonds to the solid: 3; the kind of bond: one to the solid)", "what_changes": "the surface and its site, and where an atom has unlike bonds the one that breaks", "here": "Si₀.₅Ge₀.₅(100)-(2×1), with one H on each dimer atom; site 3; (*Si)₂(*SiH)GeF; bond to *Si (a back bond)"}, {"series": "A molecule breaks one of a surface atom's bonds (the etchant: HF; the proton's relay: none; the surface: Si₀.₅Ge₀.₅(100)-(2×1), with one H on each dimer atom; the site: 3; the atom's end groups at first: F; the kind of bond: one to the solid; the earlier steps' gas: HF)", "what_changes": "the number of earlier steps on that atom, and where an atom has unlike bonds the one that breaks", "here": "0, (*Si)₂(*SiH)GeF, bond to *Si (a back bond)"}], "method": {"slab": "The slab was cut from the bulk crystal, with 7 atomic layers and an H-capped back. The lowest 2 layers and their H are held. For this record DFT relaxed all but the 32 held atoms of the slab's 80 (Ge₂₈Si₂₈H₂₃F), in a periodic cell of 11.07 by 11.07 Å at 90° (1.22 nm²) that is 25 Å high.", "dft": "Plane-wave PAW DFT, with a cutoff of 570 eV (around which the plane waves fade out), a 2×2 mesh of k-points shifted from Γ by 0.5 and 0.5 of a step, Gaussian smearing of 0.01 eV and a dipole correction. Each gas is one molecule in a box, at the same cutoff. Structures were converged on r²SCAN+rVV10's own forces, to 0.03 eV/Å unless a doubt says otherwise, by our optimiser, in which a learned potential only chooses the next point. Each energy is then a single point with a search for lower electronic states, magnetic ones included. The values in HSE06-D3(BJ), rev-vdW-DF2, RPBE and ωB97M-V are such single points on r²SCAN+rVV10's structures, and not those methods' own minima or saddles. RPBE has no dispersion term, so can put a state that dispersion binds, as it does a large adsorbed molecule, far too high.", "search": "Paths were searched with the potential PET-MAD (PET-MAD-S 1.6, learned from r²SCAN without spin), with D3(BJ) added. From 2 choices of reacting atoms it relaxed 96 poses with the bonds half made, tried to climb from 2 of them to saddles, and drove the bonds from 10 other starts, and found 10 paths, repeats included. 2 of the lowest paths were then tried in DFT. The record gives one that runs downhill from the gas if there is one, and otherwise the lowest, preferring those without side reactions. Each saddle has a negative curvature in DFT, and was followed down on both sides. A lower path, or another reaction altogether, may exist. Any barrier between the gas and the path's start wasn't searched for in DFT. Beside those counts, a second search from 22 new starts, with another learned potential, offered DFT one further path. The lowest product was also sought by a second search, from new starts.", "zero_point_terms": "They are harmonic, from the vibrations of 12 atoms at and around the reacting bonds, with all the others held.", "warnings": "The optimiser's points go through the program's interface for dynamics, which can warn of a trajectory's energy whenever the search jumps to an unrelated structure. A real change of electronic state at a given structure shows against its single point, and is then listed as a doubt."}, "known_errors": ["Where 17 saddles from the same search were set against experiments, mostly for small molecules on silicon and metals, r²SCAN+rVV10's energy from the gas was off by 0.38 eV on average (70% of their mean size), and too low in 16. Against seven measured activation energies of eliminations from silanes, halodisilanes and germanes in the gas, r²SCAN+rVV10 with zero-point terms was off by 0.18 eV on average (8%), and missed our mark on the changes between like reactions (0.28 eV off, or about 100% of their mean size). On those molecules ωB97M-V (7%) and CCSD(T) (5%) met our marks. The highest step of one atom's removal didn't predict the measured activation energies of eight whole etches of Si and SiO₂, and missed our mark. Three of those, all by halogens or their atoms, had a stage for which no path to a stable product was found, and the other five were off by 0.8 eV on average (about 80%).", "In a random 44 steps with a whole barrier, a harder search from another seed moved that by a mean 0.04 eV (3%), and lowered no highest saddle by over 0.05 eV, but in two it found only a barrier 0.3 or 0.5 eV (5 or 48%) higher. Of eight with a partial or stray path, it lowered one by 1.05 eV (75% of those barriers' mean). Of 11 with no barrier, it gave a saddle in one. ", "Energies are electronic ones, extrapolated to no smearing, with no zero-point, thermal or entropy terms and no spin–orbit coupling. They hold for this slab and coverage, and the slab's size wasn't varied for this case."], "doubts": ["The alloy is one random arrangement, with each layer half Ge and every dimer Si–Ge, whereas Ge gathers at a real face."], "reacting_bonds": {"mechanism_searched": "The reacting Ge atom gains F, and the Si atom from which it parts gains H.", "site_and_mechanism": "directly", "bonds_to_form": ["Ge50–F81", "Si42–H82"], "bonds_to_break": ["F81–H82", "Ge50–Si42"]}, "outcome": "One saddle was found on the path.", "values": [{"quantity": "barrier", "definition": "The energy of the saddle less that of the path's start.", "eV": {"r²SCAN+rVV10": 1.82, "HSE06-D3(BJ)": 1.98, "rev-vdW-DF2": 1.75, "RPBE": 1.78, "ωB97M-V": 2.07}, "agreement": "The slab's 4 methods with dispersion span 0.32 eV, or 18% of r²SCAN+rVV10's value.", "zero_point_term_to_add_eV": {"r²SCAN+rVV10": -0.15}}, {"quantity": "saddle's energy from the gas", "definition": "The energy of the saddle less that of the reactants apart. It's negative where the saddle lies below the gas's level.", "eV": {"r²SCAN+rVV10": 1.26, "HSE06-D3(BJ)": 1.49, "rev-vdW-DF2": 1.24, "RPBE": 1.59, "ωB97M-V": 1.52}, "agreement": "The slab's 4 methods with dispersion agree on the sign, and span 0.28 eV, or 22% of r²SCAN+rVV10's value. RPBE, without dispersion, has the same sign as r²SCAN+rVV10.", "zero_point_term_to_add_eV": {"r²SCAN+rVV10": -0.07}}, {"quantity": "reverse barrier", "definition": "The energy of the saddle less that of the path's end.", "eV": {"r²SCAN+rVV10": 1.41, "HSE06-D3(BJ)": 1.41, "rev-vdW-DF2": 1.29, "RPBE": 1.3, "ωB97M-V": 1.64}, "agreement": "The slab's 4 methods with dispersion span 0.35 eV, or 25% of r²SCAN+rVV10's value.", "zero_point_term_to_add_eV": {"r²SCAN+rVV10": -0.08}}, {"quantity": "adsorption energy", "definition": "The energy of the path's start less that of the reactants apart. It's negative where the gas binds, before it reacts. Only places near the reacting sites were searched.", "eV": {"r²SCAN+rVV10": -0.56, "HSE06-D3(BJ)": -0.49, "rev-vdW-DF2": -0.51, "RPBE": -0.19, "ωB97M-V": -0.55}, "agreement": "The slab's 4 methods with dispersion agree on the sign, and span 0.07 eV, or 13% of r²SCAN+rVV10's value. RPBE, without dispersion, has the same sign as r²SCAN+rVV10.", "zero_point_term_to_add_eV": {"r²SCAN+rVV10": 0.08}}, {"quantity": "reaction energy", "definition": "The energy of the path's end less that of the reactants apart. It's negative where the step releases energy. The product is the minimum in which this path ends, and may not be the lowest.", "eV": {"r²SCAN+rVV10": -0.15, "HSE06-D3(BJ)": 0.08, "rev-vdW-DF2": -0.06, "RPBE": 0.29, "ωB97M-V": -0.12}, "agreement": "The slab's 4 methods with dispersion disagree on the sign, and span 0.23 eV, or 153% of r²SCAN+rVV10's value. RPBE, without dispersion, has the opposite sign to r²SCAN+rVV10.", "zero_point_term_to_add_eV": {"r²SCAN+rVV10": 0.01}}], "rate_constants": {"about": "log₁₀ of rates in s⁻¹ over one saddle at one site, by harmonic transition-state theory. Each takes its method's energies, and r²SCAN+rVV10's quantum vibrations of the atoms that the zero-point terms cover, with those under 50 cm⁻¹ raised to that. The spread is that of the methods with dispersion. It isn't the whole error, since tunnelling, other paths, anharmonic motion and the other atoms' entropy are left out. None is given where a barrier is too low for the theory, or from a molecule that the method binds by under 3kT. They haven't been checked against measurements, and aren't rates of growth or etching.", "tables": [{"of": "From the gas over the saddle. It's for a free site and an ideal gas at 1 Torr, and holds while adsorbed molecules mostly desorb again. None is given where they would mostly fill the site.", "rates": [{"celsius": 25, "log10_per_second": {"r²SCAN+rVV10": -16.9, "HSE06-D3(BJ)": -20.8, "rev-vdW-DF2": -16.5, "RPBE": -22.5, "ωB97M-V": -21.4}, "spread_in_decades": 4.9}, {"celsius": 250, "log10_per_second": {"r²SCAN+rVV10": -8.4, "HSE06-D3(BJ)": -10.6, "rev-vdW-DF2": -8.1, "RPBE": -11.5, "ωB97M-V": -10.9}, "spread_in_decades": 2.8}, {"celsius": 600, "log10_per_second": {"r²SCAN+rVV10": -3.7, "HSE06-D3(BJ)": -5.0, "rev-vdW-DF2": -3.6, "RPBE": -5.6, "ωB97M-V": -5.2}, "spread_in_decades": 1.6}]}, {"of": "From the path's start over the saddle. The molecule can desorb instead, so this doesn't rank gases by how readily they react.", "rates": [{"celsius": 25, "log10_per_second": {"r²SCAN+rVV10": -16.0, "HSE06-D3(BJ)": -18.6, "rev-vdW-DF2": -14.7, "RPBE": -15.3, "ωB97M-V": -20.2}, "spread_in_decades": 5.5}, {"celsius": 250, "log10_per_second": {"r²SCAN+rVV10": -3.7, "HSE06-D3(BJ)": -5.2, "rev-vdW-DF2": -3.0, "RPBE": null, "ωB97M-V": -6.1}, "spread_in_decades": 3.1}, {"celsius": 600, "log10_per_second": {"r²SCAN+rVV10": 2.9, "HSE06-D3(BJ)": 2.0, "rev-vdW-DF2": 3.3, "RPBE": null, "ωB97M-V": 1.4}, "spread_in_decades": 1.9}]}, {"of": "Backwards from the path's end over the saddle.", "rates": [{"celsius": 25, "log10_per_second": {"r²SCAN+rVV10": -9.8, "HSE06-D3(BJ)": -9.7, "rev-vdW-DF2": -7.8, "RPBE": -7.9, "ωB97M-V": -13.8}, "spread_in_decades": 6.0}, {"celsius": 250, "log10_per_second": {"r²SCAN+rVV10": 0.1, "HSE06-D3(BJ)": 0.1, "rev-vdW-DF2": 1.2, "RPBE": 1.1, "ωB97M-V": -2.2}, "spread_in_decades": 3.4}, {"celsius": 600, "log10_per_second": {"r²SCAN+rVV10": 5.3, "HSE06-D3(BJ)": 5.3, "rev-vdW-DF2": 6.0, "RPBE": 6.0, "ωB97M-V": 3.9}, "spread_in_decades": 2.1}]}]}, "notes": ["A separate search over sites and conformers found no product of this equation alone that lies more than 0.05 eV below this path's.", "HSE06-D3(BJ)'s values are less sure, since the program warned of the saddle (dispersion reference change)."], "states": {"about": "All of these are r²SCAN+rVV10's, unless a key names another method. An atom's number is its place in the cell, and a bonded neighbour is any atom within about 1.3 times the sum of the covalent radii, which at a saddle can be a mere contact. Energies count from the surface before the step, with any arriving gas far away. An imaginary wavenumber is from DFT's curvature along a direction that the optimiser's model gave, so its size is a lower limit. Stiff vibrations are the harmonic ones above 1300 cm⁻¹, of the atoms around the reacting bonds alone. Bader's charges are left out where their basins were doubtful, and on a slab with covalent bonds between like atoms, where their signs can mislead. Löwdin's are on another scale, and are too positive by the electrons that their orbitals miss, as their mean shows. A slab's gap and edges are those of the whole thin slab at its k-points, surface states and underside included, so they aren't the material's own. Those points omit Γ, so they can overstate even the slab's gap, and serve only to compare states. Where a molecule has no bound empty level, its LUMO is a state of its box. The dipole is the whole cell's, and is positive where its positive end is on top.", "in_order": [{"state": "the surface before the step", "is": "a minimum", "lengths_Å": {"Ge50–Si42": 2.41}, "stiff_vibrations_per_cm": [2171, 2175], "bonded_neighbours_Å": {"Si42": "Si49 2.36, Si37 2.36, Si34 2.39, Ge50 2.41", "Ge50": "F80 1.76, Si47 2.40, Si42 2.41, Si53 2.45"}, "loewdin_charges_e": {"Si42": 0.01, "Ge50": 0.53, "mean of all atoms": 0.03}, "gap_eV": {"r²SCAN+rVV10": 1.66, "HSE06-D3(BJ)": 2.05}, "band_edges_from_the_vacuum_eV": {"r²SCAN+rVV10": {"highest_filled": -5.38, "lowest_empty": -3.72}, "HSE06-D3(BJ)": {"highest_filled": -5.6, "lowest_empty": -3.55}}, "dipole_e_Å": -0.21}, {"state": "the arriving gas", "is": "a molecule of HF", "lengths_Å": {"F81–H82": 0.92}, "stiff_vibrations_per_cm": [4095], "bonded_neighbours_Å": {"F81": "H82 0.92", "H82": "F81 0.92"}, "loewdin_charges_e": {"F81": -0.46, "H82": 0.53, "mean of all atoms": 0.04}, "homo_lumo_gap_eV": {"r²SCAN+rVV10": 9.73, "HSE06-D3(BJ)": 10.74}}, {"state": "the path's start", "is": "a minimum", "energy_eV": -0.56, "lengths_Å": {"Ge50–F81": 3.44, "Si42–H82": 3.19, "F81–H82": 0.95, "Ge50–Si42": 2.4}, "stiff_vibrations_per_cm": [2171, 2186, 3488], "bonded_neighbours_Å": {"Si42": "Si49 2.36, Si37 2.36, Si34 2.38, Ge50 2.40", "Ge50": "F80 1.82, Si47 2.40, Si42 2.40, Si53 2.45", "F81": "H82 0.95", "H82": "F81 0.95"}, "loewdin_charges_e": {"Si42": 0.03, "Ge50": 0.47, "F81": -0.49, "H82": 0.48, "mean of all atoms": 0.03}, "gap_eV": {"r²SCAN+rVV10": 1.64, "HSE06-D3(BJ)": 2.04}, "dipole_e_Å": -0.17}, {"state": "the saddle", "is": "a saddle", "energy_eV": 1.26, "lengths_Å": {"Ge50–F81": 2.03, "Si42–H82": 1.87, "F81–H82": 1.11, "Ge50–Si42": 2.97}, "angles_deg": {"H82–F81–Ge50": 78, "Si42–Ge50–F81": 70, "F81–H82–Si42": 167, "Ge50–Si42–H82": 45}, "imaginary_wavenumber_per_cm": 622, "stiff_vibrations_per_cm": [1361, 2162, 2183], "bonded_neighbours_Å": {"Si42": "H82 1.87, Si49 2.36, Si37 2.36, Si34 2.38, Ge50 2.97", "Ge50": "F80 1.78, F81 2.03, Si47 2.40, Si53 2.44, Si42 2.97", "F81": "H82 1.11, Ge50 2.03", "H82": "F81 1.11, Si42 1.87"}, "loewdin_charges_e": {"Si42": -0.16, "Ge50": 0.78, "F81": -0.4, "H82": 0.31, "mean of all atoms": 0.03}, "gap_eV": {"r²SCAN+rVV10": 1.61, "HSE06-D3(BJ)": 2.01}, "dipole_e_Å": -0.28}, {"state": "the path's end", "is": "a minimum", "energy_eV": -0.15, "lengths_Å": {"Ge50–F81": 1.74, "Si42–H82": 1.49, "F81–H82": 2.34, "Ge50–Si42": 3.57}, "stiff_vibrations_per_cm": [2175, 2179, 2186], "bonded_neighbours_Å": {"Si42": "H82 1.49, Si37 2.35, Si49 2.35, Si34 2.36", "Ge50": "F81 1.74, F80 1.77, Si53 2.43, Si47 2.45", "F81": "Ge50 1.74", "H82": "Si42 1.49"}, "loewdin_charges_e": {"Si42": 0.15, "Ge50": 1.0, "F81": -0.48, "H82": -0.08, "mean of all atoms": 0.03}, "gap_eV": {"r²SCAN+rVV10": 1.76, "HSE06-D3(BJ)": 2.16}, "dipole_e_Å": -0.37}]}, "structures": {"about": "Positions in Å of the reacting groups and the atoms that hold them, with the vacuum along +z. The minima and saddles are r²SCAN+rVV10's. The slab is periodic in its plane, so two bonded atoms may be printed a cell apart.", "the path's start": "Si34 5.53 8.31 12.64; Si37 8.28 5.54 12.35; Si42 6.96 6.82 13.82; Si47 9.80 9.65 13.90; Si49 6.07 5.07 15.13; Ge50 8.83 7.75 15.00; Si53 10.56 6.02 15.13; F80 8.24 8.18 16.66; F81 5.75 8.41 16.37; H82 6.66 8.35 16.61", "the saddle": "Si34 5.52 8.28 12.63; Si37 8.29 5.59 12.42; Si42 6.97 6.87 13.90; Si47 9.84 9.69 13.88; Si49 6.03 5.06 15.09; Ge50 9.33 7.89 15.38; Si53 10.67 5.88 15.16; F80 10.16 8.45 16.85; F81 7.64 8.15 16.48; H82 7.24 7.73 15.54", "the path's end": "Si34 5.46 8.31 12.56; Si37 8.29 5.56 12.35; Si42 6.86 6.81 13.73; Si47 9.86 9.66 14.02; Si49 6.05 5.09 15.12; Ge50 9.59 7.94 15.75; Si53 10.74 5.87 15.20; F80 10.75 8.50 16.96; F81 8.19 7.89 16.79; H82 7.73 7.75 14.50"}, "run_times": ["r²SCAN+rVV10 relaxation, with the learned potential PET-MAD choosing the steps, 8 runs (80 to 82 atoms): 34 to 158 s each on 16 vCPUs (AMD EPYC, Intel Xeon, Intel Xeon 6975P-C).", "r²SCAN+rVV10 single point, with a search for lower electronic states, 11 runs (80 to 82 atoms): 69 to 277 s each on 16 vCPUs (AMD EPYC, AMD EPYC 9755).", "search for the step's paths with the learned potential PET-MAD and D3(BJ) (82 atoms): 590 s on 16 vCPUs (Intel Xeon).", "starts for a second search with the learned potential PET-MAD and D3(BJ) (82 atoms): 158 s on 8 vCPUs (AMD EPYC).", "searches for saddles and their ends with a learned potential, and not DFT (82 atoms): 29 s on one shared H100.", "single points on a second search's paths with the learned potential PET-MAD and D3(BJ) (82 atoms): 26 s on 4 vCPUs (Intel Xeon).", "r²SCAN+rVV10 relaxation of a molecule in the DFT code, with the learned potential PET-MAD choosing the steps (2 atoms): 11 s on 8 vCPUs (AMD EPYC).", "r²SCAN+rVV10 single point of a molecule in the DFT code, with a search for lower electronic states (2 atoms): 17 s on 8 vCPUs (AMD EPYC).", "r²SCAN+rVV10 search for saddles and their ends in the DFT code, with the learned potential PET-MAD choosing the steps (82 atoms): 662 s on 16 vCPUs (AMD EPYC).", "search for the lowest product with the learned potential PET-MAD and D3(BJ) (82 atoms): 137 s on 16 vCPUs (Intel Xeon).", "first guesses at the step's saddles with the learned potential PET-MAD and D3(BJ) (82 atoms): 164 s on 16 vCPUs (Intel Xeon).", "relaxations with a learned potential, and not DFT (82 atoms): 19 s on one shared H100.", "checks of the proposed structures with the learned potential PET-MAD and D3(BJ) (82 atoms): 15 s on 8 vCPUs (AMD EPYC).", "rev-vdW-DF2 single point of a molecule in the DFT code, with a search for lower electronic states (2 atoms): 9 s on 8 vCPUs (AMD EPYC).", "RPBE single point of a molecule in the DFT code, with a search for lower electronic states (2 atoms): 6 s on 8 vCPUs (AMD EPYC).", "HSE06-D3(BJ) single point of a molecule in the DFT code, with a search for lower electronic states (2 atoms): 12 s on 8 vCPUs (AMD EPYC).", "ωB97M-V single point of a molecule in the DFT code, with a search for lower electronic states (2 atoms): 30 s on 8 vCPUs (AMD EPYC).", "rev-vdW-DF2 single point, with a search for lower electronic states (80 atoms): 65 s on 16 vCPUs (AMD EPYC).", "RPBE single point, with a search for lower electronic states (80 atoms): 57 s on 16 vCPUs (AMD EPYC).", "HSE06-D3(BJ) single point, with a search for lower electronic states (80 atoms): 20 s on one H200.", "ωB97M-V single point, with a search for lower electronic states (80 atoms): 49 s on one H200.", "rev-vdW-DF2 single points on 3 structures in the DFT code, with a search for lower electronic states (82 atoms): 254 s on 16 vCPUs (AMD EPYC).", "RPBE single points on 3 structures in the DFT code, with a search for lower electronic states (82 atoms): 210 s on 16 vCPUs (Intel Xeon).", "HSE06-D3(BJ) single points on 3 structures in the DFT code, with a search for lower electronic states (82 atoms): 3,492 s on 16 vCPUs (AMD EPYC 9755).", "ωB97M-V single points on 3 structures in the DFT code, with a search for lower electronic states (82 atoms): 5,378 s on 16 vCPUs (AMD EPYC).", "r²SCAN+rVV10 force constants by finite differences in the DFT code, 4 runs (80 to 82 atoms): 656 to 1,684 s each on 16 vCPUs (AMD EPYC, Intel Xeon).", "r²SCAN+rVV10 force constants by finite differences in the DFT code (2 atoms): 25 s on 8 vCPUs (AMD EPYC)."]}